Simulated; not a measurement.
{"formula": "Ca4AsNTe", "space_group": "Cmcm", "property": "phonon spectrum", "method": {"name": "harmonic phonons by finite displacements in r²SCAN+rVV10", "program": "The DFT code for the forces and phonopy 4.13 for the interpolation, with our own scripts for the force constants and sums", "known_error": "In our tests of r²SCAN on insulators without moments, the highest optical frequency at Γ, without any longitudinal shift, was typically 1.3% from the measured one (91 crystals) and the entropy at 298 K 1.2% (62), with nine in ten within about 6 and 4%, but one soft polar mode was 30% too low."}, "notes": ["The force constants are from frozen waves at 6 distinct wavevectors, on a superlattice that is at least 13 Å across.", "The LO–TO splitting is from Born charges and ε∞ found by perturbation theory with r²SCAN.", "The sums over the modes are given whether or not the crystal survives to each temperature, and leave out anharmonicity and thermal expansion.", "An instability between the calculated wavevectors could be missed, as could a weak one to a uniform strain.", "The Debye temperature is that of a Debye spectrum with the same mean frequency, and can lie far from the usual one, which rests on the sound waves.", "The dispersion's lines are in the reciprocal axes of the conventional cell, and run from Γ up to the wave that doubles the primitive cell. A point with * is interpolated, which is least sure for the lowest branches, and can make a real mode imaginary. At ζ = 0 the longitudinal modes have their shift for that direction.", "Wavevectors q are in the reciprocal axes of the conventional cell. After ≡ comes the shortest equivalent one.", "The values leave out spin–orbit coupling.", "The remaining notes are on the crystal's structure and ground state.", "Without spin–orbit coupling, a narrow gap in r²SCAN+rVV10 of a compound of Sb, Te, Hg or Tl can be too wide as well as too narrow."], "values": {"has_imaginary_modes": false, "highest_frequency_cm-1": 516, "optical_frequencies_at_gamma_cm-1": [51, 56, 79, 83, 83, 94, 98, 102, 107, 107, 112, 114, 119, 125, 126, 145, 148, 150, 154, 156, 160, 161, 171, 172, 194, 203, 223, 236, 242, 259, 261, 263, 339, 358, 370, 418, 419, 495, 498], "frequencies_at_zone_boundary_cm-1": {"q = (1, 0, 0) ≡ (0, 1, 0)": [38, 42, 47, 75, 78, 79, 79, 86, 98, 102, 103, 103, 105, 114, 116, 116, 119, 122, 123, 151, 151, 154, 154, 158, 160, 171, 193, 198, 200, 236, 241, 244, 257, 260, 263, 341, 368, 418, 418, 420, 496, 496], "q = (1/2, 1/2, 0)": [56, 67, 68, 73, 78, 84, 90, 96, 99, 100, 101, 104, 107, 113, 115, 125, 126, 138, 139, 142, 147, 148, 172, 173, 185, 185, 187, 194, 209, 218, 238, 249, 251, 252, 309, 312, 336, 346, 457, 457, 489, 491], "q = (0, 0, 1/2)": [62, 62, 69, 69, 77, 77, 91, 91, 98, 98, 107, 107, 110, 110, 123, 123, 127, 127, 143, 143, 151, 151, 161, 161, 189, 189, 189, 189, 222, 222, 241, 241, 249, 249, 313, 313, 334, 334, 455, 455, 494, 494], "q = (1, 0, 1/2) ≡ (0, 1, 1/2)": [68, 68, 69, 69, 80, 80, 94, 94, 97, 97, 102, 102, 108, 108, 125, 125, 129, 129, 140, 140, 147, 147, 176, 176, 187, 187, 192, 192, 221, 221, 234, 234, 249, 249, 311, 311, 347, 347, 456, 456, 488, 488], "q = (1/2, 1/2, 1/2)": [72, 72, 83, 83, 84, 84, 89, 89, 93, 93, 103, 103, 113, 113, 120, 120, 142, 142, 145, 145, 157, 157, 169, 169, 183, 183, 201, 201, 226, 226, 234, 234, 249, 249, 311, 311, 335, 335, 425, 425, 516, 516]}, "dispersion_cm-1": {"(ζ, 0, 0)": {"ζ = 0": [0, 0, 0, 51, 68, 79, 83, 83, 94, 98, 102, 107, 108, 112, 114, 119, 126, 145, 148, 150, 154, 156, 160, 161, 163, 171, 172, 194, 204, 223, 236, 242, 261, 263, 268, 339, 358, 370, 419, 484, 495, 498], "ζ = 1/2*": [56, 67, 68, 73, 77, 86, 90, 95, 98, 99, 101, 103, 110, 111, 115, 124, 127, 138, 139, 144, 145, 153, 168, 172, 183, 186, 191, 192, 212, 215, 237, 250, 251, 252, 309, 312, 335, 347, 456, 457, 486, 494], "ζ = 1": [38, 42, 47, 75, 78, 79, 79, 86, 98, 102, 103, 103, 105, 114, 116, 116, 119, 122, 123, 151, 151, 154, 154, 158, 160, 171, 193, 198, 200, 236, 241, 244, 257, 260, 263, 341, 368, 418, 418, 420, 496, 496]}, "(0, ζ, 0)": {"ζ = 0": [0, 0, 0, 51, 56, 79, 83, 83, 94, 98, 102, 107, 107, 112, 116, 119, 125, 126, 145, 148, 150, 154, 160, 161, 171, 172, 194, 196, 203, 223, 236, 249, 259, 263, 264, 339, 368, 418, 419, 423, 495, 498], "ζ = 1/2*": [27, 29, 51, 59, 60, 79, 81, 81, 95, 96, 103, 105, 108, 113, 115, 120, 122, 125, 140, 149, 151, 156, 158, 160, 161, 171, 195, 196, 201, 230, 236, 250, 259, 259, 263, 340, 368, 418, 419, 421, 496, 497], "ζ = 1": [38, 42, 47, 75, 78, 79, 79, 86, 98, 102, 103, 103, 105, 114, 116, 116, 119, 122, 123, 151, 151, 154, 154, 158, 160, 171, 193, 198, 200, 236, 241, 244, 257, 260, 263, 341, 368, 418, 418, 420, 496, 496]}, "(0, 0, ζ)": {"ζ = 0": [0, 0, 0, 56, 62, 79, 83, 83, 94, 98, 102, 107, 107, 112, 114, 125, 126, 144, 145, 150, 154, 156, 160, 161, 164, 171, 172, 194, 203, 223, 236, 242, 259, 261, 272, 339, 358, 370, 418, 486, 495, 498], "ζ = 1/4*": [32, 44, 60, 62, 73, 78, 85, 88, 99, 100, 104, 106, 107, 109, 117, 123, 126, 137, 145, 149, 149, 153, 161, 165, 174, 178, 179, 199, 203, 226, 240, 240, 255, 257, 285, 334, 344, 355, 428, 483, 489, 497], "ζ = 1/2": [62, 62, 69, 69, 77, 77, 91, 91, 98, 98, 107, 107, 110, 110, 123, 123, 127, 127, 143, 143, 151, 151, 161, 161, 189, 189, 189, 189, 222, 222, 241, 241, 249, 249, 313, 313, 334, 334, 455, 455, 494, 494]}}, "density_of_states": {"bin_width_cm-1": 40, "percent_of_modes": [1, 10, 25, 18, 12, 9, 7, 3, 5, 1, 2, 2, 5]}, "mean_frequency_cm-1": 191, "mean_frequency_by_element_cm-1": {"Ca": 179, "As": 115, "N": 405, "Te": 97}, "debye_temperature_of_the_mean_frequency_K": 366, "widest_gap_cm-1": 0, "zero_point_energy_meV_per_atom": 35.5, "vibrational_free_energy_meV_per_atom": {"50 K": 35, "100 K": 31, "200 K": 13, "298 K": -16, "600 K": -147, "1000 K": -379}, "vibrational_entropy_J_per_K_mol_atoms": {"50 K": 3.5, "100 K": 11.2, "200 K": 23.8, "298 K": 32.6, "600 K": 49.2, "1000 K": 61.7}, "isochoric_heat_capacity_J_per_K_mol_atoms": {"50 K": 7.4, "100 K": 14.9, "200 K": 20.8, "298 K": 22.8, "600 K": 24.4, "1000 K": 24.7}, "isochoric_specific_heat_at_298_K_J_per_g_K": 0.424, "mean_on_site_force_constant_N_per_m": {"Ca": 91, "As": 64, "N": 143, "Te": 79}, "rms_displacement_along_one_axis_at_298_K_Å": {"Ca": 0.111, "As": 0.099, "N": 0.085, "Te": 0.09}, "rms_displacement_along_one_axis_at_0_K_Å": {"Ca": 0.055, "As": 0.046, "N": 0.058, "Te": 0.039}, "rms_displacement_by_axis_at_298_K_Å": {"Ca": {"a": 0.115, "b": 0.104, "c": 0.112}, "As": {"a": 0.104, "b": 0.086, "c": 0.106}, "N": {"a": 0.076, "b": 0.102, "c": 0.076}, "Te": {"a": 0.094, "b": 0.083, "c": 0.094}}}, "structure": {"cell": {"a": 6.635, "b": 15.467, "c": 6.642}, "sites": [["Ca", "4c", 0, 0.0831, 0.25], ["Ca", "4c", 0, 0.4031, 0.25], ["Ca", "8d", 0.25, 0.25, 0], ["As", "4c", 0, 0.8872, 0.25], ["N", "4c", 0, 0.2505, 0.25], ["Te", "4c", 0, 0.6042, 0.25]], "relaxed_in": "r²SCAN+rVV10", "starting_structure": "a calculated one from the Alexandria database"}, "ground_state": {"method": "r²SCAN+rVV10", "program": "dft", "energy_above_hull_meV_per_atom": 8, "magnetic_order": "none"}, "notes_on_the_results": {"notes": ["The optical frequencies at Γ are without the shift of the longitudinal modes, which takes none above the highest.", "The zone's boundary is listed only where a wave doubles the cell. The softest mode there has 37% of its kinetic energy on Ca, 35% on Te and 25% on As, and moves the atoms mostly along c.", "The spectrum has no gap wider than 6 cm⁻¹."]}, "run_times": {"this_property": ["r²SCAN+rVV10 single point (14 atoms, 96 k-points): 35 s on 4 vCPUs (AMD EPYC).", "r²SCAN+rVV10 single point, 62 runs: from 12 s (14 atoms, 96 k-points) to 51 s (28 atoms, 48 k-points) on 16 vCPUs (AMD EPYC), summing to 31 min.", "r²SCAN DFPT permittivity and Born charges with their ground state (14 atoms, 72 k-points, 6×6×6 k-mesh for the density and further k-points of its own for the field's response): 90 s on 16 vCPUs (AMD EPYC).", "phonopy, phonon spectrum and thermal properties from given force constants (14 atoms): 3 s on 4 vCPUs (AMD EPYC).", "phonopy, phonon density of states from given force constants (14 atoms): 2 s on 4 vCPUs (AMD EPYC).", "phonopy, phonon dispersion from given force constants (14 atoms): 1 s on 4 vCPUs (AMD EPYC).", "Together these used 8.6 vCPU-hours."]}}